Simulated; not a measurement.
{"material": "GaN with Lu on 33.3% of the cation sites, as a (0001) film at +2% biaxial strain", "wanted": "its permittivity, stiffness and piezoelectric constants", "series": ["GaN with 16 X on cation sites, in a cell of 48 formula units, as a film at +2% strain: the element X changes", "GaN with n Lu on cation sites, in a cell of 48 formula units, as a film at +2% strain: the number n changes", "GaN with 16 Lu on cation sites, in a cell of 48 formula units, as a film: the strain changes"], "method": "Plane-wave PAW DFT in our DFT code, at 0 K, in a neutral periodic cell of 48 formula units, Ga32Lu16N48, with a smooth cutoff centred at 570 eV (510 in HSE06). Structures were searched with the learned potential PET-MAD, and relaxed on the forces of r²SCAN+rVV10. The cations are in one fixed quasi-random arrangement. The film is a bulk cell with no surfaces, whose plane is held at this strain from the same composition's stress-free wurtzite phase (positive is tensile). Its height is free. Values in r²SCAN, PBEsol and LDA are each relaxed again in that functional, on its own lattice. Gaps are between the last filled and the first empty level on four k-points that include Γ, after a search for lower electronic states, and HSE06's are on the r²SCAN+rVV10 structures. Optical permittivities and Born charges are by perturbation theory, on k-points that our DFT code refines. The ions' harmonic response, the stiffness and the Berry phases are by finite differences on a shifted 2×2×2 k-mesh.", "definitions": "Permittivities are relative and at fixed strain, stiffnesses are at fixed field, and piezoelectric constants are the proper ones. All are those of one domain, with no part from moving walls, hopping defects or a change of phase. Axis 3 is c, from a cation to the anion that it bonds along c, and the tensors are averaged about it. d33f = e33/C33 and e31f = e31 − e33·C13/C33 are a clamped film's, kt² = e33²/(e33² + ε₀·ε33·C33), and the sound speed is the longitudinal one at open circuit. Stiffnesses are the slopes of the stress in the strained state, and C13 is that of σ3. The effective polar frequency is that at which one vibration with all the Born charges' strength would give the ions' part of the permittivity. The shifts are means along axis 3, for a field or a strain along it, and linearity is tested only there. Coordinations are Hoppe's effective ones.", "known_errors": ["Mean errors of r²SCAN+rVV10 against measurements at room temperature, with marks that were set beforehand: undoped wurtzites' stiffness, 5% on 15 values (mark 10%); undoped wurtzites' piezoelectric constants, 17% on 6 values (mark 20%); undoped wurtzites' static permittivity, 8% on 5 values (mark 15%); d33 in wurtzite alloys other than AlScN, 57% on 4 values (mark 30%), which misses; their gain in d33, 37% on 6 changes with doping (mark 50%); wurtzites' optical permittivity, 12% on 11 values (mark 10%) and 37% on 5 changes with doping (mark 50%), which misses.", "For GaN alone, the sizes were off by these amounts: static permittivity +0 to +1% (2 values); stiffness −2 to +5% (5 values); optical permittivity +1% (1 value).", "Most alloys' measured values are films' or resonators', and laboratories differ by up to about half, so that error may not all be the method's. Strained films, GaN's piezoelectric constants and hosts other than AlN, GaN and ZnO weren't checked against measurements.", "Against denser k-meshes, in three alloys, the semilocal permittivities, stiffnesses and e33 moved by 0.2% at most, and the shears' e by under 2%.", "In 8 polar cells VASP, along our DFT code's patterns of shifts, differed on average by 12.6% in the ions' part of ε33, 1.2% in e33 and 0.3% in C33.", "In 12 nitride alloys, the standard deviation between two or three quasi-random arrangements was 0 to 8% in e33, 1 to 12% in d33f and 0 to 5% in ε33."], "phases": {"wurtzite": {"static_permittivity_33": {"r²SCAN+rVV10": 14.48, "r²SCAN": 14.49, "PBEsol": 15.33, "LDA": 14.86}, "static_permittivity_11": {"r²SCAN+rVV10": 10.99, "r²SCAN": 11.09, "PBEsol": 11.6, "LDA": 11.22}, "optical_permittivity_33": {"r²SCAN+rVV10": 6.02, "r²SCAN": 6.0, "PBEsol": 6.63, "LDA": 6.49}, "optical_permittivity_11": {"r²SCAN+rVV10": 5.91, "r²SCAN": 5.89, "PBEsol": 6.44, "LDA": 6.34}, "e33_C_per_m2": {"r²SCAN+rVV10": 2.31, "r²SCAN": 2.23, "PBEsol": 2.32, "LDA": 2.41}, "e31_C_per_m2": {"r²SCAN+rVV10": -0.53, "r²SCAN": -0.48, "PBEsol": -0.51, "LDA": -0.55}, "e15_C_per_m2": {"r²SCAN+rVV10": -0.17, "r²SCAN": -0.15, "PBEsol": -0.17, "LDA": -0.19}, "d33f_pm_per_V": {"r²SCAN+rVV10": 11.65, "r²SCAN": 11.29, "PBEsol": 12.58, "LDA": 12.29}, "e31f_C_per_m2": {"r²SCAN+rVV10": -1.86, "r²SCAN": -1.73, "PBEsol": -1.88, "LDA": -2.0}, "thickness_coupling_kt2_percent": {"r²SCAN+rVV10": 17.4, "r²SCAN": 16.4, "PBEsol": 17.7, "LDA": 18.4}, "C33_GPa": {"r²SCAN+rVV10": 198, "r²SCAN": 197, "PBEsol": 185, "LDA": 196}, "C11_GPa": {"r²SCAN+rVV10": 244, "r²SCAN": 242, "PBEsol": 233, "LDA": 249}, "C12_GPa": {"r²SCAN+rVV10": 120, "r²SCAN": 115, "PBEsol": 114, "LDA": 124}, "C13_GPa": {"r²SCAN+rVV10": 114, "r²SCAN": 110, "PBEsol": 109, "LDA": 118}, "C44_GPa": {"r²SCAN+rVV10": 81, "r²SCAN": 81, "PBEsol": 76, "LDA": 79}, "sound_speed_along_c_km_per_s": {"r²SCAN+rVV10": 5.64, "r²SCAN": 5.61, "PBEsol": 5.46, "LDA": 5.57}, "gap_eV": {"r²SCAN+rVV10": 2.11, "r²SCAN": 2.12, "PBEsol": 1.7, "LDA": 1.89, "HSE06": 2.91}, "lattice_constants_A": {"r²SCAN+rVV10": [3.425, 5.147], "r²SCAN": [3.432, 5.168], "PBEsol": [3.426, 5.149], "LDA": [3.394, 5.097]}, "what_explains_them_in_r²SCAN+rVV10": {"c_over_a": 1.503, "mean_u": 0.3976, "least_and_most_buckling_of_a_column_A": [0.31, 0.64], "volume_per_cation_site_A3": 26.14, "density_g_per_cm3": 7.546, "by_element": {"Ga": {"coordination": 3.9, "bond_A": 1.983, "bader_charge_e": 1.62, "born_charge_11_33_e": [2.75, 2.81], "shift_against_N_pm_per_MV_per_cm": 0.32, "shift_against_N_pm_per_percent_of_strain": 1.08}, "Lu": {"coordination": 4.1, "bond_A": 2.189, "bader_charge_e": 1.95, "born_charge_11_33_e": [2.83, 3.32], "shift_against_N_pm_per_MV_per_cm": 0.54, "shift_against_N_pm_per_percent_of_strain": 2.56}, "N": {"coordination": 3.7, "bond_A": 2.028, "bader_charge_e": -1.73, "born_charge_11_33_e": [-2.77, -2.98]}}, "mean_stress_in_the_plane_GPa": 5.0, "effective_polar_frequency_11_33_per_cm": [486, 405], "ions'_part_of_the_permittivity_33": {"linear": 8.46, "between fields of ±1 MV/cm": 8.46}, "with_the_ions_clamped": {"e33_C_per_m2": -0.67, "C33_GPa": 337}, "ions'_part_of_e33_C_per_m2": {"linear": 2.98, "between strains of ±0.5%": 2.98}}}}, "changes": {"from": "GaN with Lu on 33.3% of the cation sites, as a (0001) film at 0% biaxial strain", "the wurtzite phase's static permittivity along c": {"r²SCAN+rVV10": 1.54, "r²SCAN": 1.51, "PBEsol": 1.71, "LDA": 1.67, "methods_agree_on_the_sign": "yes"}, "the wurtzite phase's e33, in C/m²": {"r²SCAN+rVV10": 0.56, "r²SCAN": 0.57, "PBEsol": 0.61, "LDA": 0.62, "methods_agree_on_the_sign": "yes"}, "the wurtzite phase's d33 with its plane clamped, in pm/V": {"r²SCAN+rVV10": 3.86, "r²SCAN": 3.89, "PBEsol": 4.55, "LDA": 4.36, "methods_agree_on_the_sign": "yes"}, "the wurtzite phase's thickness coupling kt², in %": {"r²SCAN+rVV10": 6.7, "r²SCAN": 6.7, "PBEsol": 7.5, "LDA": 7.5, "methods_agree_on_the_sign": "yes"}, "the wurtzite phase's C33, in GPa": {"r²SCAN+rVV10": -27, "r²SCAN": -28, "PBEsol": -28, "LDA": -30, "methods_agree_on_the_sign": "yes"}}, "r²SCAN+rVV10_structure_of_the_wurtzite_phase": {"cell_A": [[10.275, 0.0, 0.0], [0.0, 11.864, 0.0], [0.0, 0.0, 10.294]], "fractional_positions": {"Ga": "0.9986 0.0132 0.0000; 0.1676 0.2415 0.0009; 0.9973 0.1587 0.2526; 0.9919 0.0086 0.5045; 0.1481 0.2565 0.5031; 0.9933 0.1719 0.7531; 0.1641 0.4128 0.7552; 0.9902 0.6705 0.2588; 0.1518 0.9248 0.2582; 0.9890 0.4942 0.5117; 0.9951 0.6712 0.7455; 0.1589 0.9224 0.7512; 0.3326 0.1694 0.2656; 0.5086 0.4055 0.2636; 0.5145 0.2469 0.5030; 0.3414 0.4951 0.0107; 0.5028 0.7463 0.9989; 0.5157 0.9192 0.2593; 0.5156 0.7497 0.5066; 0.5046 0.9102 0.7471; 0.8325 0.2456 0.0006; 0.6717 0.1589 0.2599; 0.6758 0.9963 0.5067; 0.8323 0.2487 0.5054; 0.6764 0.1643 0.7487; 0.8299 0.4129 0.7532; 0.6563 0.4970 0.0001; 0.8385 0.9205 0.2590; 0.6806 0.5019 0.5070; 0.8288 0.7504 0.5086; 0.6743 0.6684 0.7529; 0.8413 0.9243 0.7474", "Lu": "0.1584 0.4088 0.2323; 0.9953 0.4967 0.9755; 0.1570 0.7584 0.0032; 0.1543 0.7543 0.4901; 0.3326 0.9992 0.0092; 0.5014 0.2545 0.0027; 0.3379 0.9979 0.4782; 0.3274 0.1639 0.7301; 0.5075 0.4182 0.7346; 0.3404 0.6728 0.2396; 0.3302 0.4929 0.4821; 0.3339 0.6680 0.7493; 0.6698 0.0004 0.9928; 0.8305 0.4106 0.2455; 0.8311 0.7581 0.9883; 0.6720 0.6679 0.2466", "N": "0.9960 0.0023 0.1926; 0.1653 0.2260 0.1928; 0.9921 0.1682 0.4436; 0.1395 0.4122 0.4426; 0.9994 0.0098 0.6933; 0.1433 0.2582 0.6923; 0.9992 0.1747 0.9437; 0.1830 0.4065 0.9572; 0.9924 0.5185 0.1851; 0.1525 0.7602 0.2211; 0.9770 0.6544 0.4513; 0.1440 0.9319 0.4440; 0.9974 0.4991 0.7103; 0.1528 0.7592 0.7059; 0.9968 0.6693 0.9311; 0.1517 0.9329 0.9413; 0.3379 0.0009 0.2302; 0.5029 0.2420 0.2165; 0.3303 0.1869 0.4610; 0.5234 0.4097 0.4587; 0.3339 0.9809 0.6951; 0.5183 0.2388 0.6935; 0.3259 0.1697 0.9412; 0.4964 0.4282 0.9438; 0.3484 0.4864 0.2140; 0.5090 0.7698 0.1870; 0.3482 0.6772 0.4560; 0.5264 0.9076 0.4474; 0.3164 0.4917 0.6921; 0.5201 0.7510 0.6951; 0.3372 0.6594 0.9718; 0.4987 0.9002 0.9352; 0.6731 0.0006 0.2055; 0.8340 0.2311 0.1912; 0.6730 0.1607 0.4501; 0.8323 0.4115 0.4575; 0.6719 0.9992 0.6994; 0.8331 0.2504 0.6950; 0.6776 0.1731 0.9365; 0.8115 0.4063 0.9464; 0.6513 0.4902 0.1903; 0.8459 0.7642 0.1987; 0.6724 0.6642 0.4561; 0.8368 0.9166 0.4513; 0.6883 0.5112 0.6952; 0.8341 0.7570 0.7018; 0.6560 0.6572 0.9467; 0.8510 0.9323 0.9339"}}, "run_times": ["one phase's search with PET-MAD, and its r²SCAN+rVV10 relaxations in our DFT code (96 atoms): 214 s on 4 vCPUs (AMD EPYC).", "one phase's search with PET-MAD, and its r²SCAN+rVV10 relaxations in our DFT code (96 atoms): 116 s on 8 vCPUs (AMD EPYC).", "one phase's r²SCAN+rVV10 relaxations in our DFT code as a clamped film, with starts and steps from PET-MAD (96 atoms): 275 s on 8 vCPUs (Intel Xeon).", "r²SCAN+rVV10 relaxations and responses to fields and strains, for 1 phase, in our DFT code (96 atoms): 13,119 s on 16 vCPUs (Intel Xeon).", "the phases relaxed again in r²SCAN, in our DFT code, with steps from PET-MAD (96 atoms): 111 s on 8 vCPUs (AMD EPYC).", "r²SCAN relaxations and responses to fields and strains, for 1 phase, in our DFT code (96 atoms): 5,937 s on 16 vCPUs (Intel Xeon).", "the phases relaxed again in PBEsol, in our DFT code, with steps from PET-MAD (96 atoms): 237 s on 8 vCPUs (Intel Xeon).", "PBEsol relaxations and responses to fields and strains, for 1 phase, in our DFT code (96 atoms): 8,941 s on 16 vCPUs (Intel Xeon).", "the phases relaxed again in LDA, in our DFT code, with steps from PET-MAD (96 atoms): 420 s on 8 vCPUs (Intel Xeon).", "LDA relaxations and responses to fields and strains, for 1 phase, in our DFT code (96 atoms): 7,831 s on 16 vCPUs (Intel Xeon).", "HSE06 single points in our DFT code, with a search for lower electronic states (96 atoms): 16 s on one H100."]}